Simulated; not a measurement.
{"formula": "Mg2Au3Sn", "space_group": "P4/mmm", "property": "Bader charges", "method": {"name": "r²SCAN, with Bader's analysis of the density", "program": "our DFT code", "known_error": "In our tests on over 100 crystals, our DFT code's and VASP's mean charges of an element differed by 0.01 e in the median, and by about 0.3 e at most, in perchlorates, where our DFT code's match a calculation with all the electrons."}, "notes": ["Sites are numbered by element in the order of the structure's list, and are given only where an element's atoms differ by 0.05 e or more.", "A Bader charge is not an oxidation state: in a salt it's usually smaller, and in an alloy it also counts how the atoms share the space.", "Our own script averages the atoms' charges, and gives any maximum of the density on a bond between two like atoms of a non-metal or metalloid to those atoms.", "Electrons between the atoms, as in an electride, count as an atom's unless the density has a maximum there.", "The values leave out spin–orbit coupling."], "values": {"mean_charges_e": {"Mg": 1.63, "Au": -1.23, "Sn": 0.43}, "charges_of_unlike_sites_e": {"Au1": -1.52, "Au2": -1.08}, "mean_basin_volumes_Å3": {"Mg": 5.8, "Au": 26.9, "Sn": 20.8}}, "structure": {"cell": {"a": 3.452, "c": 9.483}, "sites": [["Mg", "2g", 0, 0, 0.1612], ["Au", "1c", 0.5, 0.5, 0], ["Au", "2h", 0.5, 0.5, 0.3085], ["Sn", "1b", 0, 0, 0.5]], "relaxed_in": "r²SCAN", "starting_structure": "a calculated one from the Alexandria database"}, "ground_state": {"method": "r²SCAN", "program": "our DFT code", "energy_above_hull_meV_per_atom": 81, "magnetic_order": "none"}, "run_times": {"this_property": ["Our DFT code, r²SCAN single point with Bader charges (6 atoms, 768 k-points): 16 s on 4 vCPUs (AMD EPYC)."]}}